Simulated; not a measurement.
{"formula": "Ba2Ag7Ga2", "space_group": "C2/m", "property": "electric field gradients and quadrupole couplings", "method": {"name": "r²SCAN", "program": "dft", "known_error": "In our tests on 74 crystals, 83 quadrupole couplings of various elements lay typically 10% from the measured ones, and within 25% four times in five, though small ones can be far off."}, "notes": ["The gradients are for atoms at rest. Vzz is the tensor's principal value of largest size. A coupling is the size of eQVzz/h, for the isotope's tabulated quadrupole moment Q (Stone, IAEA, INDC(NDS)-0833, 2021). A site's number counts its element's sites in the structure's order."], "caution": "Some of these results are doubtful; see the notes after them.", "values": {"sites": {"Ba": {"Vzz_1e21_V_per_m2": 14.2, "asymmetry": 0.3, "isotope": "137Ba", "quadrupole_coupling_size_MHz": 80.9, "highest_NQR_line_MHz": 41.1}, "Ag1": {"Vzz_1e21_V_per_m2": 6.02, "asymmetry": 0.06}, "Ag2": {"Vzz_1e21_V_per_m2": -8.71, "asymmetry": 0.96}, "Ag3": {"Vzz_1e21_V_per_m2": -7.18, "asymmetry": 0.02}, "Ga": {"Vzz_1e21_V_per_m2": -4.06, "asymmetry": 0.52, "Vzz_axis": "at 15° to its shortest bond (to Ag)", "isotope": "69Ga", "quadrupole_coupling_size_MHz": 16.8, "highest_NQR_line_MHz": 8.76}}}, "structure": {"cell": {"a": 11.823, "b": 7.777, "c": 6.466, "beta": 120.2}, "sites": [["Ba", "4g", 0, 0.2504, 0], ["Ag", "2c", 0, 0, 0.5], ["Ag", "4i", 0.2399, 0, 0.9479], ["Ag", "8j", 0.1443, 0.3144, 0.6231], ["Ga", "4i", 0.2254, 0, 0.5295]], "relaxed_in": "r²SCAN", "starting_structure": "a calculated one from the Alexandria database"}, "ground_state": {"method": "r²SCAN", "program": "dft", "energy_above_hull_meV_per_atom": 82, "magnetic_order": "none"}, "notes_on_the_results": {"notes": ["By Löwdin's projections, Ga's p orbital along the axis of Vzz holds 0.95 electrons, and the two across it 0.84 each on average. These counts move charge from anions to cations, so they compare only between sites with like neighbours, and to about 0.03 electron. In our tests an imbalance of under 0.2 electron followed the gradient poorly.", "At Ba, Ag1, Ag2 and Ag3, a coarser mesh of k-points may change the gradient by up to a quarter, or by 0.04 × 10²¹ V/m² where it is small.", "Where the asymmetry is near 1, Vzz's sign and axis say little."]}, "run_times": {"this_property": ["r²SCAN single point with electric field gradients, 2 runs (11 atoms): 36 s (392 k-points) and 80 s (810 k-points) on 16 vCPUs (Intel Xeon).", "r²SCAN single point (11 atoms, 392 k-points): 38 s on 16 vCPUs (Intel Xeon).", "Together these used 41 vCPU-minutes."]}}